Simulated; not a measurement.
{"formula": "SrPt2Zn2", "space_group": "P4/nmm", "property": "electric field gradients and quadrupole couplings", "method": {"name": "r²SCAN", "program": "dft", "known_error": "These runs use's own PAW data, which differ from the ground state's."}, "notes": ["The gradients are for atoms at rest. Vzz is the tensor's principal value of largest size. A coupling is the size of eQVzz/h, for the isotope's tabulated quadrupole moment Q (Stone, IAEA, INDC(NDS)-0833, 2021). A site's number counts its element's sites in the structure's order.", "Spin–orbit coupling is left out, which can move the gradients at and beside Pt. In our tests it moved some heavy elements' by next to nothing, and Bi's in Bi₂Se₃ by over half."], "caution": "Some of these results are doubtful; see the notes after them.", "values": {"sites": {"Sr": {"Vzz_1e21_V_per_m2": 0.43, "asymmetry": 0.0, "isotope": "87Sr", "quadrupole_coupling_size_MHz": 3.15, "highest_NQR_line_MHz": 0.525}, "Pt1": {"Vzz_1e21_V_per_m2": 22.5, "asymmetry": 0.0, "Vzz_axis": "along c"}, "Pt2": {"Vzz_1e21_V_per_m2": -14.7, "asymmetry": 0.0, "Vzz_axis": "along c (towards a neighbouring Zn)"}, "Zn1": {"Vzz_1e21_V_per_m2": 1.41, "asymmetry": 0.0, "isotope": "67Zn", "quadrupole_coupling_size_MHz": 4.17, "highest_NQR_line_MHz": 1.25}, "Zn2": {"Vzz_1e21_V_per_m2": -4.88, "asymmetry": 0.0, "isotope": "67Zn", "quadrupole_coupling_size_MHz": 14.4, "highest_NQR_line_MHz": 4.32}}}, "structure": {"origin_choice": 2, "cell": {"a": 4.287, "c": 10.542}, "sites": [["Sr", "2c", 0.25, 0.25, 0.2444], ["Pt", "2a", 0.75, 0.25, 0], ["Pt", "2c", 0.25, 0.25, 0.6315], ["Zn", "2b", 0.75, 0.25, 0.5], ["Zn", "2c", 0.25, 0.25, 0.8704]], "relaxed_in": "r²SCAN", "starting_structure": "a calculated one from the Alexandria database"}, "ground_state": {"method": "r²SCAN", "program": "dft", "energy_above_hull_meV_per_atom": 1, "magnetic_order": "none"}, "notes_on_the_results": {"notes": ["By Löwdin's projections in the DFT code, Pt1's d orbitals hold 9.27 electrons, and dxy + dx²−y² − (dxz + dyz)/2 − dz² is −0.07, with z along the axis of Vzz; Pt2's d orbitals hold 9.36 electrons, and dxy + dx²−y² − (dxz + dyz)/2 − dz² is +0.01, with z along the axis of Vzz. These counts move charge from anions to cations, so they compare only between sites with like neighbours, and to about 0.03 electron. A positive imbalance makes Vzz more positive, but uneven p orbitals, which aren't counted, often outweigh it.", "The gradient at Pt1 and Pt2 is what is left of large parts that cancel.", "At Sr, Zn1 and Zn2, a coarser mesh of k-points may change the gradient by up to a quarter, or by 0.04 × 10²¹ V/m² where it is small.", "We haven't compared a gradient at Pt1 and Pt2 with measurement, so the known error doesn't cover it.", "The remaining notes are on the crystal's structure and ground state.", "Spin–orbit coupling takes the ground state's density of states at the Fermi level from 0.31 to 0.23 per eV per atom."]}, "run_times": {"this_property": ["r²SCAN single point with electric field gradients (10 atoms, 2,000 k-points): 1.9 min on 4 vCPUs (Intel Xeon).", "r²SCAN single point with electric field gradients on a coarser k-mesh as a check (10 atoms, 968 k-points): 54 s on 4 vCPUs (Intel Xeon).", "r²SCAN single point (10 atoms, 432 k-points): 43 s on 4 vCPUs (Intel Xeon).", "Together these used 14 vCPU-minutes."]}}